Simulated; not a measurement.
{"formula": "VFe2Pd9", "space_group": "P4/mmm", "property": "magnetocrystalline anisotropy and orbital moments", "method": {"name": "r²SCAN with spin–orbit coupling, in the projected form, by second variation, summed by tetrahedra", "program": "dft", "known_error": "On 20 ferromagnetic metals in our tests, given their measured structures and orders, it had the measured easy direction for 16 and the anisotropy constant within a factor of two for 10, but another order can reverse its sign. r²SCAN has no unique form for spins that can tilt. On 60 random magnets with small cells, in the DFT code but with smearing, older PAW data and coarser k-meshes, the spin–orbit part in its multicollinear form, which we trust less, differed from the projected form's by a median of 21%, and had the other sign for 6. In the projected form, second variation came within 10% of self-consistent runs for 56 of the 58 of those that had both."}, "notes": ["The anisotropy is for 0 K, and includes the dipolar energy. We haven't tested the orbital moments against measurements.", "An element's sites are numbered as they come in the structure.", "The remaining notes are on the crystal's structure and ground state.", "r²SCAN puts the magnetic metals Cr, Fe and Co too low in energy beside many of their compounds, so one that has been made can seem unstable, most of all where that element is among its competing phases.", "r²SCAN can give a metal moments that are too large, or that the real one lacks, and can choose the wrong order."], "structure": {"cell": {"a": 3.855, "c": 11.655}, "sites": [["V", "1a", 0, 0, 0], ["Fe", "2g", 0, 0, 0.3348], ["Pd", "1c", 0.5, 0.5, 0], ["Pd", "2e", 0, 0.5, 0.5], ["Pd", "2h", 0.5, 0.5, 0.3332], ["Pd", "4i", 0, 0.5, 0.1666]], "relaxed_in": "r²SCAN", "starting_structure": "a calculated one from the Alexandria database"}, "values": {"anisotropy_constant_MJ_per_m3": -0.25, "anisotropy_energy_meV_per_magnetic_atom": -0.089, "easy_plane_at_right_angles_to": "c", "direction_is_clear_of_the_k_point_error": true, "field_that_turns_it_out_of_the_plane_T": 0.87, "spin_magnetisation_T": 0.71, "orbital_moments_μB": {"spins along c": {"V": 0.016, "Fe": 0.064, "Pd1": -0.02, "Pd2": 0.037, "Pd3": 0.034, "Pd4": 0.009}, "spins along a": {"V": 0.019, "Fe": 0.062, "Pd1": -0.011, "Pd2": 0.038, "Pd3": 0.033, "Pd4": 0.01}}}, "ground_state": {"method": "r²SCAN", "program": "dft", "energy_above_hull_meV_per_atom": 8, "magnetic_order": "ferromagnetic"}, "notes_on_the_results": {"notes": ["Spin–orbit coupling is added to the collinear state by second variation. In r²SCAN the spin moments within atomic spheres are V 1.55, Fe 3.61, Pd1 0.03, Pd2 0.37, Pd3 0.32, Pd4 0.15 μB. The magnetic atoms are taken to be those of V and Fe.", "The spins lie in the plane at right angles to c. Along c they cost 0.089 meV per magnetic atom more, so K = −0.247 MJ/m³, to within about 0.049 from the k-points and how they are summed.", "In meV per magnetic atom, the energy along a less that along c is made of −0.045 from spin–orbit coupling in second variation with smearing, −0.035 from removing the smearing and −0.009 from the dipolar fields between the atoms (without a sample's shape). Half the change in each element's spin–orbit energy is V −0.009, Fe +0.030, Pd −0.045. That splits what two elements cause together equally between them, and would add up to the first part if second order were exact. Here the shares add up to −0.023, which is far from it, so they are at best a rough guide to which element causes the anisotropy.", "Orbital moments are means over a site's atoms, projected on orthogonalised (Löwdin) atomic orbitals, in second variation, and positive where parallel to the atom's spin.", "As a magnet it has no easy axis, and so no magnetic hardness.", "The dipolar part is summed over the spin density of the run without spin–orbit coupling. It leaves out each atom's field on itself, taking an atom to be all the points that lie nearest to it.", "In its projected form, r²SCAN sees the spin density only along the direction that is being tested, so a tilt of the spins away from that direction has no exchange field.", "The finest k-mesh has 2,304 points. The directions' energies are summed on it by tetrahedra, which have no smearing but converge more slowly with the k-mesh. The density, the spin and orbital moments and the elements' shares have a Gaussian smearing of 0.1 eV. The PAW data and the cutoff, of 561 eV, are the defaults of the DFT code."]}, "run_times": {"this_property": ["r²SCAN single point (12 atoms, 288 k-points, spin-polarised): 30 s on 4 vCPUs (Intel Xeon).", "NumPy and SciPy, dipolar sum over the spin density: 5 s on 4 vCPUs (Intel Xeon).", "r²SCAN single point with force-theorem magnetic anisotropy, continued from the converged state (12 atoms, 288 k-points, 2,304-point k-mesh for the non-self-consistent bands, spin-polarised): 3.9 min on 4 vCPUs (Intel Xeon).", "Together these used 18 vCPU-minutes."]}}